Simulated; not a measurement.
{"series": "H and OH at the O vacancy of amorphous SiO₂ in a stack of SiO₂ on Si(001) (model 3), by its depth at interface 1, Si(001) under SiO₂", "what_changes": "its depth, and with it the local bonds and strain, which differ from site to site", "about": "These values are gathered from the members' own records, and the series may have further members that aren't given here. A pair of members is compared in the methods that have both. The methods disagree on it if two put it in opposite orders, each by more than any stated margin, and it's otherwise too close to tell if one is within that margin. Signs are counted likewise. A percentage is null where the mean size is within the margin. Agreement between methods doesn't show that they're right.", "quantities": [{"quantity": "the binding energy against the free atoms or radicals, in eV, with the Fermi level at mid-gap in Si", "methods_and_checks": ["Plane-wave PAW DFT, with waves that fade out about a cutoff of 510 eV and end at 561, the one k-point (¼, ¼, ¼) and 0.01 eV of Gaussian smearing. The meta-GGA r²SCAN and the screened hybrid HSE06 each relaxed all the atoms, at a fixed lattice. The learned potential PET-MAD proposed the forms. Each defect is in its lowest held charge, and a group such as OH is whole unless a note says otherwise. A layer's band edges are calculated apart, in the same functional on a k-mesh, and lined up by the potential at its inner atoms. They are the bulk material's, and lack a thin layer's confinement, though a monolayer's are those of the lone sheet. A crystal's have r²SCAN's shift from spin–orbit coupling, which nothing else has, and a glass's lie in the tails of its bands. Against 10 measured activation energies of H₂'s reaction with dangling bonds and of the H's loss, with zero-point terms, HSE06 was 0.35 eV off on average (16% of their size). That missed our marks, but beat predicting no change between like cases. The others' mean misses were: HISS 0.36 eV (17%), r²SCAN 0.39 eV (18%). At the Si and Ge of a channel, its barriers counted from H₂ in the gas were on average 0.33 eV too low (21%), and its energies to free an H atom 0.48 eV too high (18%). Some of the measured barriers count from H₂ dissolved in the oxide, which could move that first error by 0.1 eV (6%) either way. Those are all in Si, SiGe, SiC or SiO₂, and no other material's, passivant's or step's energy was checked. r²SCAN's anharmonic X–H stretches were on average 2.6% from 12 measured ones, some of them on free surfaces. That failed our check, as it did no better between like cases than predicting no change. Against 10 measured levels of dangling bonds at Si and SiC under SiO₂, HSE06 was 0.58 eV off on average (28% of the gap). That failed our check, as it did no better between like cases than predicting no change. On Si its +1/0 levels were on average 0.31 eV too low (28%), and its 0/−1 levels 0.13 eV too high (12%). On SiC those of a C adatom over a second-layer C, which may not be the measured centre, were 2.01 eV too high (62%). Against 46 measured levels of main-group defects in bulk crystals, placed in the middle of such stacks' channels, HSE06 gave a value for 43, and was 0.13 eV off on average (7% of the gap). That missed our marks, but beat predicting no change between like cases. Against 24 measured levels of transition metals placed likewise, HSE06 was 0.18 eV off on average (13% of the gap). That passed our check. Against 9 measured levels in insulators, which are less surely assigned, HSE06 gave a value for 7, and was 0.54 eV off on average (8% of the insulator's calculated gap), mostly too low. That missed our marks, but beat predicting no change between like cases. Against 36 measured valence offsets at insulators, HSE06 was 0.73 eV off on average (36% of their size), mostly too low. That missed our marks, but beat predicting no change between like cases. HSE06's isotropic hyperfine couplings were a median of 22% from 9 measured ones. That missed our marks, but beat predicting no change between like cases. For SiO₂ on Si(001) (model 3), the HSE06 barrier for holes from Si into amorphous SiO₂, as a mean over its interfaces, is 0.69 eV (15%) under the median of 4 laboratories' measurements. For SiO₂ on Si(001) (model 3), the HSE06 barrier for electrons from the valence edge of Si into amorphous SiO₂, as a mean over its interfaces, is 0.55 eV (13%) under the median of 2 laboratories' measurements. On SiO₂ on Si(001) (model 3): The disorder of so small a cell leaves a built-in field of about 0.5 V/nm in the film, in HSE06, which shifts its levels with depth."], "members": [{"member": "at a depth of -0.3 Å (O208, which was bonded to two Si)", "HSE06": 6.4, "HISS": 6.61, "r²SCAN": 6.62}, {"member": "at a depth of 0.4 Å (O203, which was bonded to two Si)", "HSE06": 6.4, "HISS": 6.65, "r²SCAN": 6.74}, {"member": "at a depth of 1.8 Å (O200, which was bonded to two Si)", "note": "Bare: In charge 0 the atoms ended in different forms in HSE06 and r²SCAN, so part of their difference is one of structure.", "HSE06": 6.71, "HISS": 6.97, "r²SCAN": 7.06}, {"member": "at a depth of 5.6 Å (O153, which was bonded to two Si)", "note": "Bare: In HSE06 these atoms have left their sites in the clean stack, by up to 1.8 Å: in charge +2, Si118, Si137, O152 and O188; in charge +1, Si137. The energies and levels of such a charge include that rearrangement.", "HSE06": 7.49, "HISS": 7.9, "r²SCAN": 7.63}], "agreement": {"margin": 0.05, "all methods": {"on_each_member's_sign": {"agree": 4, "disagree": 0}, "on_each_pair's_order": {"agree": 5, "disagree": 0, "too_close_to_tell": 1}}, "HISS against HSE06": {"on_each_member's_sign": {"agree": 4, "disagree": 0}, "on_each_pair's_order": {"agree": 5, "disagree": 0, "too_close_to_tell": 1}, "mean_difference": 0.282, "mean_absolute_difference_as_percent_of_the_mean_size": 4.2, "mean_absolute_difference_in_changes_between_members_as_percent_of_their_mean_size": 17.0}, "r²SCAN against HSE06": {"on_each_member's_sign": {"agree": 4, "disagree": 0}, "on_each_pair's_order": {"agree": 5, "disagree": 0, "too_close_to_tell": 1}, "mean_difference": 0.262, "mean_absolute_difference_as_percent_of_the_mean_size": 3.9, "mean_absolute_difference_in_changes_between_members_as_percent_of_their_mean_size": 20.9}}}, {"quantity": "the energy that passivation takes up, in eV, with atoms exchanged with their elements and the Fermi level at mid-gap in Si", "methods_and_checks": ["Plane-wave PAW DFT, with waves that fade out about a cutoff of 510 eV and end at 561, the one k-point (¼, ¼, ¼) and 0.01 eV of Gaussian smearing. The meta-GGA r²SCAN and the screened hybrid HSE06 each relaxed all the atoms, at a fixed lattice. The learned potential PET-MAD proposed the forms. Each defect is in its lowest held charge, and a group such as OH is whole unless a note says otherwise. A layer's band edges are calculated apart, in the same functional on a k-mesh, and lined up by the potential at its inner atoms. They are the bulk material's, and lack a thin layer's confinement, though a monolayer's are those of the lone sheet. A crystal's have r²SCAN's shift from spin–orbit coupling, which nothing else has, and a glass's lie in the tails of its bands. Against 10 measured activation energies of H₂'s reaction with dangling bonds and of the H's loss, with zero-point terms, HSE06 was 0.35 eV off on average (16% of their size). That missed our marks, but beat predicting no change between like cases. The others' mean misses were: HISS 0.36 eV (17%), r²SCAN 0.39 eV (18%). At the Si and Ge of a channel, its barriers counted from H₂ in the gas were on average 0.33 eV too low (21%), and its energies to free an H atom 0.48 eV too high (18%). Some of the measured barriers count from H₂ dissolved in the oxide, which could move that first error by 0.1 eV (6%) either way. Those are all in Si, SiGe, SiC or SiO₂, and no other material's, passivant's or step's energy was checked. r²SCAN's anharmonic X–H stretches were on average 2.6% from 12 measured ones, some of them on free surfaces. That failed our check, as it did no better between like cases than predicting no change. Against 10 measured levels of dangling bonds at Si and SiC under SiO₂, HSE06 was 0.58 eV off on average (28% of the gap). That failed our check, as it did no better between like cases than predicting no change. On Si its +1/0 levels were on average 0.31 eV too low (28%), and its 0/−1 levels 0.13 eV too high (12%). On SiC those of a C adatom over a second-layer C, which may not be the measured centre, were 2.01 eV too high (62%). Against 46 measured levels of main-group defects in bulk crystals, placed in the middle of such stacks' channels, HSE06 gave a value for 43, and was 0.13 eV off on average (7% of the gap). That missed our marks, but beat predicting no change between like cases. Against 24 measured levels of transition metals placed likewise, HSE06 was 0.18 eV off on average (13% of the gap). That passed our check. Against 9 measured levels in insulators, which are less surely assigned, HSE06 gave a value for 7, and was 0.54 eV off on average (8% of the insulator's calculated gap), mostly too low. That missed our marks, but beat predicting no change between like cases. Against 36 measured valence offsets at insulators, HSE06 was 0.73 eV off on average (36% of their size), mostly too low. That missed our marks, but beat predicting no change between like cases. HSE06's isotropic hyperfine couplings were a median of 22% from 9 measured ones. That missed our marks, but beat predicting no change between like cases. For SiO₂ on Si(001) (model 3), the HSE06 barrier for holes from Si into amorphous SiO₂, as a mean over its interfaces, is 0.69 eV (15%) under the median of 4 laboratories' measurements. For SiO₂ on Si(001) (model 3), the HSE06 barrier for electrons from the valence edge of Si into amorphous SiO₂, as a mean over its interfaces, is 0.55 eV (13%) under the median of 2 laboratories' measurements. On SiO₂ on Si(001) (model 3): The disorder of so small a cell leaves a built-in field of about 0.5 V/nm in the film, in HSE06, which shifts its levels with depth."], "members": [{"member": "at a depth of -0.3 Å (O208, which was bonded to two Si)", "HSE06": -3.74, "HISS": -4.12, "r²SCAN": -3.83}, {"member": "at a depth of 0.4 Å (O203, which was bonded to two Si)", "HSE06": -3.74, "HISS": -4.15, "r²SCAN": -3.95}, {"member": "at a depth of 1.8 Å (O200, which was bonded to two Si)", "note": "Bare: In charge 0 the atoms ended in different forms in HSE06 and r²SCAN, so part of their difference is one of structure.", "HSE06": -4.05, "HISS": -4.48, "r²SCAN": -4.28}, {"member": "at a depth of 5.6 Å (O153, which was bonded to two Si)", "note": "Bare: In HSE06 these atoms have left their sites in the clean stack, by up to 1.8 Å: in charge +2, Si118, Si137, O152 and O188; in charge +1, Si137. The energies and levels of such a charge include that rearrangement.", "HSE06": -4.84, "HISS": -5.41, "r²SCAN": -4.84}], "agreement": {"margin": 0.05, "all methods": {"on_each_member's_sign": {"agree": 4, "disagree": 0}, "on_each_pair's_order": {"agree": 5, "disagree": 0, "too_close_to_tell": 1}}, "HISS against HSE06": {"on_each_member's_sign": {"agree": 4, "disagree": 0}, "on_each_pair's_order": {"agree": 5, "disagree": 0, "too_close_to_tell": 1}, "mean_difference": -0.448, "mean_absolute_difference_as_percent_of_the_mean_size": 10.9, "mean_absolute_difference_in_changes_between_members_as_percent_of_their_mean_size": 16.3}, "r²SCAN against HSE06": {"on_each_member's_sign": {"agree": 4, "disagree": 0}, "on_each_pair's_order": {"agree": 5, "disagree": 0, "too_close_to_tell": 1}, "mean_difference": -0.133, "mean_absolute_difference_as_percent_of_the_mean_size": 3.2, "mean_absolute_difference_in_changes_between_members_as_percent_of_their_mean_size": 22.4}}}]}